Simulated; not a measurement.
{"formula": "Zr2Au3", "space_group": "P4/nmm", "property": "plasma frequency and Fermi velocity", "method": {"name": "r²SCAN", "program": "The DFT code and BoltzTraP2 26.3.1", "known_error": "In our tests on 28 metals, its plasma frequencies missed the measured ones by 13% in the median and were mostly too high, most of all in the magnets Fe and FeSn, at 1.7 and 2.6 times the measured."}, "notes": ["BoltzTraP2 interpolated the bands from 275 irreducible k-points. The sums over the Fermi surface are at 300 K, without spin–orbit coupling. The plasma frequency is Drude's, unscreened. All electrons are taken to have one mean free path λ, which isn't calculated. Correlations that make electrons heavier are left out.", "These are the figures of the magnetic order that is given, and can change much with that order."], "caution": "The crystal's structure or ground state is in some doubt; see the notes after the results.", "structure": {"origin_choice": 2, "cell": {"a": 3.56, "c": 15.168}, "sites": [["Zr", "2c", 0.25, 0.25, 0.0629], ["Zr", "2c", 0.25, 0.25, 0.6464], ["Au", "2c", 0.25, 0.25, 0.258], ["Au", "2c", 0.25, 0.25, 0.4526], ["Au", "2c", 0.25, 0.25, 0.8432]], "relaxed_in": "r²SCAN", "starting_structure": "a calculated one, made by putting other elements into a structure from the Materials Project or the Crystallography Open Database and relaxing it with the learned potential PET-OMat"}, "values": {"plasma_frequency_eV": 3.0, "rms_fermi_velocity_1e5_m_per_s": 4.0, "resistivity_times_mean_free_path_1e-16_ohm_m2": 24.3, "lowest_plasma_frequency_eV": 1.63, "highest_plasma_frequency_eV": 3.49, "resistivity_times_mean_free_path_along_best_axis_1e-16_ohm_m2": 17.9, "resistivity_times_mean_free_path_along_worst_axis_1e-16_ohm_m2": 85.4, "spin_polarisation_of_current_percent": -33}, "ground_state": {"method": "r²SCAN", "program": "dft", "energy_above_hull_meV_per_atom": 20, "magnetic_order": "ferromagnetic", "kind_of_order_is_decided_in_this_method": false}, "notes_on_the_results": {"notes": ["The plasma frequency is 3.49 eV in the ab plane and 1.63 along c, with a root mean square of 3.00.", "The resistivity times λ is 17.9 × 10⁻¹⁶ Ω m² in the ab plane and 85.4 along c, with a harmonic mean of 24.3.", "The mean plasma frequency is 1.74 eV for the majority spin and 2.45 eV for the minority spin, which add in squares. In these sums the two spins have 0.25 and 0.16 states per eV and atom, with root-mean-square velocities of 2.98 and 5.17 × 10⁵ m/s. With one relaxation time, the current's spin polarisation is 33%, in favour of the minority spin.", "The remaining notes are on the crystal's structure and ground state.", "The magnetic order is undecided, since the lowest states are too close to rank with confidence. DFT often gives a metal weak moments that the real one lacks, so this one's may not be real."]}, "run_times": {"this_property": ["r²SCAN single point with band energies, 5 runs (10 atoms, 484 k-points, spin-polarised): from 17 s (bands at 56 k-points) to 47 s (bands at 320 k-points) on 16 vCPUs (AMD EPYC), summing to 2.8 min.", "BoltzTraP2, band interpolation and Boltzmann transport, 3 runs (10 atoms, 12 bands): from 3 s (56 irreducible k-points) to 4 s (275 irreducible k-points) on 4 vCPUs (AMD EPYC), summing to 10 s.", "Together these used 45 vCPU-minutes."]}}